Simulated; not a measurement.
{"formula": "NbTe3", "space_group": "P2_1/m", "property": "one free layer's structure and bands, and the energy to peel it off the crystal", "method": {"name": "r²SCAN+rVV10", "program": "dft", "known_error": "In our tests its exfoliation energies lay within the wide scatter of measurements for three crystals and 35% under the one measurement for a fourth, and of gapless layers only graphene has been compared, whose work function it put 0.3 eV too low."}, "notes": ["The layer's values leave out spin–orbit coupling.", "The shortest contact between the crystal's layers is Te–Te.", "The layer was relaxed with about 14 Å of vacuum between its images, keeping its symmetry, and wasn't tested for distortions or unstable vibrations. Its cell is converged to about 0.3% by its stress, with any steps made between relaxations in fixed cells.", "The space group and the ground state are the bulk crystal's, as are the sizes of the errors in the later notes, though their warnings about the method hold for the layer too."], "structure": {"free_layer": {"layer_group_in_its_standard_setting": "pmmn", "cell": {"a": 3.696, "b": 5.905, "gamma": 90.0}, "columns": ["element", "x", "y", "height_Å"], "atoms": [["Nb", 0.75, 0.25, -1.685], ["Nb", 0.25, 0.75, 1.685], ["Te", 0.25, 0.0086, -3.337], ["Te", 0.25, 0.4914, -3.337], ["Te", 0.75, 0.75, -0.486], ["Te", 0.25, 0.25, 0.486], ["Te", 0.75, 0.5086, 3.337], ["Te", 0.75, 0.9914, 3.337]], "relaxed_in": "r²SCAN+rVV10"}, "bulk_crystal": {"cell": {"a": 5.911, "b": 3.708, "c": 10.08, "beta": 97.9}, "sites": [["Nb", "2e", 0.2087, 0.25, 0.3311], ["Te", "2e", 0.072, 0.25, 0.8322], ["Te", "2e", 0.5876, 0.25, 0.8332], ["Te", "2e", 0.7392, 0.25, 0.4522]], "relaxed_in": "r²SCAN+rVV10", "starting_structure": "a calculated one from the Alexandria database"}}, "values": {"exfoliation_energy_meV_per_Å2": 27.5, "exfoliation_energy_meV_per_atom": 75, "layer_band_gap_eV": 0.0, "layer_states_at_fermi_level_per_eV_per_atom": 0.37, "layer_work_function_eV": 4.42, "layer_magnetic_order": "none", "layer_thickness_between_outermost_nuclei_Å": 6.67, "layer_strain_when_freed_percent": {"least": -0.3, "greatest": -0.1}, "layer_spacing_in_the_crystal_Å": 9.98, "shortest_contact_between_layers_Å": 4.05}, "ground_state": {"method": "r²SCAN+rVV10", "program": "dft", "energy_above_hull_meV_per_atom": 57, "magnetic_order": "none"}, "notes_on_the_results": {"notes": ["The remaining notes are on the crystal's structure and ground state.", "Another structure of this formula, one built by analogy with a form of NbSe₃, in space group P2_1/m too but with its atoms arranged differently, lies 42 meV per atom below the crystal."]}, "run_times": {"this_property": ["r²SCAN+rVV10 single point, 6 runs (8 atoms): from 10 s (150 k-points, cell with vacuum) to 41 s (1,050 k-points) on 16 vCPUs (AMD EPYC), summing to 2.2 min.", "r²SCAN+rVV10 single point (8 atoms, 150 k-points, cell with vacuum): 30 s on 4 vCPUs (AMD EPYC).", "r²SCAN+rVV10 relaxation in a fixed cell, 4 runs (8 atoms, 150 k-points, cell with vacuum): from 14 s to 19 s (both of those: 4 steps) on 16 vCPUs (AMD EPYC), summing to 69 s.", "r²SCAN+rVV10 single point with band energies (8 atoms, 150 k-points, bands at 140 k-points, cell with vacuum): 15 s on 16 vCPUs (AMD EPYC).", "Together these used 60 vCPU-minutes."]}}